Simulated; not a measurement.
{"material": "amorphous SiO₂/largely crystalline HfO₂ with an oxide layer of 50% Al and 50% Sc", "family": "dipole layers between amorphous silica and largely crystalline hafnia", "design": {"dopant": "Sc", "codopant": "Al", "share": 50}, "added_cations_1e14_per_cm2": {"Al": 3.63, "Sc": 3.63}, "method": "Learned potentials made this structure. NEP89 quenched the two films, and PET-MAD relaxed them, and then, with every mass set to 25 u, melted the middle of the stack at 5000 K, held it at 3200 K for 4.5 ps, cooled it to 1400 K in 9 ps and then to 100 K, and relaxed it. r²SCAN at 500 eV (PAW, Γ point, dipole correction) then relaxed it for up to 12 steps, towards 0.12 eV/Å. Atoms tagged 0 stayed where the potentials put them, and those tagged 2 moved as one body. The undoped stacks' and crystalline oxides' values were calculated beforehand in the DFT code, with the same PAW files. A threshold shift is the vacuum step of a blank, which is the same stack with a layer of HfO₂, less this stack's.", "check_against_measurements": "This method missed its check: for six elements, differences between mean shifts were 0.32 V off, where 0.25 was allowed and predicting no change gives 0.44. That supports a large change's direction, and not its size. The other quantities are unchecked. Measured with Al alone, in other stacks: +40 mV for each 10¹⁴/cm² (Suarez-Segovia et al., IEEE Electron Device Letters), and +0.12 V for 0.56 nm of its oxide (Zheng et al., IEEE Transactions on Electron Devices, 2022). Measured with Sc alone, in other stacks: −0.05 V for a whole film of its oxide, with fixed charge taken out (Adachi et al., ECS Transactions 11(4), 157, 2007).", "limits": "There is no silicon channel, gate metal or fixed charge, and the layer was put at the interface by hand. The potentials have no explicit long-range electrostatics. PET-MAD's energies favour large dipoles more than r²SCAN's do, so it probably exaggerates differences between layers. The slab's free faces can set its gap. The melt's height is fixed by an assumed volume for each oxide, which the added thickness mostly repeats.", "note": "This is one small glass. Its step scatters from glass to glass by 0.6 to 1.2 V, depending on the layer, so only the mean of many is a prediction. A state's shares are as the DFT code divides it among the atoms, and another division would give other shares.", "zero_of_the_shifts": "The blank only adds HfO₂ to HfO₂, which should shift nothing, yet its vacuum step lies 0.26 ± 0.05 V from that of the stack with no layer, for an unknown cause. So the zero of these shifts is unsure by about that much, and those from the blank were mostly more negative than the measured ones. This layer's mean shift is negative from the blank and positive from the stack with no layer, so the calculation doesn't show which way it moves a threshold.", "threshold_shift_of_all_cells_V": {"mean": -0.108, "standard_error": 0.071, "cells": 127, "mean_from_the_stack_with_no_layer": 0.156}, "r2SCAN": {"vacuum_step_hafnia_less_silica_eV": -0.88, "slab_gap_eV": 3.906, "highest_filled_state_shares": {"O": 0.94, "Si": 0.0, "Hf": 0.06, "Al": 0.0, "Sc": 0.0}, "lowest_empty_state_shares": {"O": 0.48, "Si": 0.0, "Hf": 0.5, "Al": 0.0, "Sc": 0.01}, "threshold_shift_V": -0.795, "largest_force_left_eV_per_angstrom": 0.074, "dopants": {"Al": {"effective_coordination_number": 3.9, "oxygen_bond_angstrom": 1.767, "share_of_its_oxygens_on_Si": 0.4, "share_of_its_oxygens_on_Hf": 0.53}, "Sc": {"effective_coordination_number": 4.28, "oxygen_bond_angstrom": 2.047, "share_of_its_oxygens_on_Si": 0.38, "share_of_its_oxygens_on_Hf": 0.62}}, "Si_O_Si_bridges": 42, "oxygens_on_one_Si": 12, "O_O_bonds": 0}, "structure_from_the_learned_potentials": {"cell_angstrom": [10.5, 10.5, 29.0], "elements": "O O O Si O O O Si Si Si O O O O Si O O O O O O O O O O Si Si O O O Si Si O Si O O Si O O O Si Si Si O Si O O Si O O O O O O O O Si O Si O O Si Si O Si O Si Si O Si O O O Hf O O Hf O O Hf O O O Hf O O Hf Hf Hf O O Hf Hf O O O Hf Hf O O O O O O O Hf O Hf Hf Hf O O O O O O O Hf O O Hf O O Hf O Hf O O O Hf Hf O Hf O O O O O O O O Hf Hf O O Al Sc O O O O Sc O Sc Al O O Al O O Al O Sc O", "tags": "10011101101011011000001010011010111000100000101001110010001011000011011122122111111212222111221121222212211112121222111122112111111121211222212111111111111111111111", "positions_angstrom": [[5.911, 10.091, 12.455], [8.244, 7.063, 5.314], [1.873, 1.411, 7.133], [2.454, 4.489, 13.912], [3.219, 5.447, 12.834], [2.446, 6.379, 10.362], [1.326, 9.439, 7.402], [6.277, 4.93, 10.689], [9.995, 2.786, 9.74], [7.905, 9.722, 8.609], [0.9, 2.309, 15.411], [9.821, 8.393, 6.592], [6.908, 4.78, 12.149], [1.98, 3.278, 12.93], [4.308, 3.884, 6.522], [2.69, 1.268, 11.432], [3.312, 3.732, 10.664], [9.495, 9.501, 8.939], [7.973, 9.884, 5.399], [5.726, 4.216, 5.799], [7.394, 2.097, 5.666], [3.8, 10.243, 7.628], [10.111, 1.581, 12.98], [7.485, 3.846, 7.716], [7.326, 5.656, 9.643], [7.238, 3.66, 6.103], [0.405, 1.994, 6.883], [7.369, 6.655, 14.078], [5.81, 3.478, 10.118], [1.698, 5.361, 7.869], [3.062, 8.542, 13.37], [2.68, 9.256, 8.25], [0.89, 2.951, 10.5], [1.938, 10.37, 11.149], [8.999, 1.86, 10.603], [7.784, 0.582, 7.729], [1.443, 4.853, 6.339], [3.001, 4.612, 5.828], [0.371, 0.859, 17.574], [8.394, 4.509, 5.324], [8.338, 4.94, 8.574], [3.43, 1.327, 7.523], [1.965, 6.646, 8.808], [0.536, 7.417, 8.865], [7.128, 9.519, 11.512], [4.382, 4.26, 8.126], [9.416, 4.279, 9.574], [0.031, 8.687, 7.995], [7.431, 8.528, 7.571], [2.492, 9.638, 9.821], [2.194, 7.779, 14.516], [7.142, 7.943, 11.928], [0.649, 3.451, 6.246], [0.347, 5.81, 5.535], [6.974, 9.739, 9.912], [4.195, 2.248, 6.435], [9.213, 5.822, 5.85], [9.158, 5.789, 7.477], [1.545, 1.392, 16.604], [9.852, 1.128, 6.002], [3.414, 4.015, 15.098], [2.197, 2.804, 11.418], [8.248, 0.815, 6.175], [3.086, 7.684, 8.19], [8.273, 8.459, 6.156], [10.147, 2.132, 8.278], [3.608, 6.258, 11.504], [4.337, 3.339, 9.467], [3.798, 1.894, 8.995], [9.61, 0.81, 11.694], [4.019, 7.678, 12.327], [4.984, 5.902, 10.762], [9.235, 1.056, 21.41], [5.311, 9.892, 22.111], [5.426, 3.438, 17.02], [4.037, 2.75, 23.308], [5.51, 6.213, 21.798], [7.747, 0.389, 17.219], [7.29, 6.948, 20.765], [2.136, 4.269, 19.548], [9.444, 9.145, 18.944], [9.085, 4.449, 13.369], [0.4, 3.955, 18.567], [2.931, 7.775, 23.055], [2.081, 2.396, 20.124], [1.143, 4.426, 21.615], [5.404, 2.68, 21.768], [7.864, 1.013, 22.946], [0.473, 6.422, 21.598], [8.197, 8.138, 16.836], [4.179, 9.144, 14.391], [6.339, 9.471, 16.641], [2.69, 4.429, 22.918], [3.492, 9.73, 23.503], [9.115, 3.96, 20.987], [9.736, 6.376, 18.941], [0.072, 2.624, 21.875], [2.851, 8.852, 16.239], [6.11, 8.161, 22.6], [6.959, 6.0, 23.296], [3.897, 4.333, 21.273], [6.425, 4.398, 21.391], [4.415, 9.536, 17.308], [8.825, 9.534, 22.908], [1.236, 8.37, 22.145], [7.453, 6.229, 16.069], [7.648, 3.188, 18.298], [6.006, 8.107, 13.757], [9.072, 4.443, 18.987], [8.086, 7.634, 22.47], [5.054, 2.591, 19.649], [9.233, 2.683, 23.428], [7.012, 9.546, 14.622], [1.56, 2.759, 23.48], [1.661, 6.184, 23.359], [1.215, 0.767, 21.94], [0.689, 8.372, 16.781], [0.867, 7.903, 18.787], [2.2, 0.103, 15.872], [6.337, 8.43, 18.515], [10.322, 9.863, 21.347], [3.964, 7.803, 21.397], [9.582, 7.895, 21.017], [8.114, 7.626, 19.027], [6.248, 0.07, 23.686], [5.636, 4.351, 18.825], [4.646, 9.873, 19.965], [2.798, 7.742, 18.006], [5.787, 7.516, 15.798], [4.449, 8.117, 19.155], [7.123, 2.347, 16.451], [7.339, 5.684, 18.137], [7.997, 4.326, 22.793], [9.46, 5.812, 15.962], [6.528, 0.951, 21.382], [1.642, 6.324, 19.946], [8.904, 2.346, 15.492], [6.758, 2.765, 23.276], [9.389, 6.059, 22.806], [3.914, 0.953, 21.432], [4.116, 6.041, 23.317], [9.539, 9.946, 17.016], [2.79, 1.149, 23.079], [1.272, 9.473, 19.827], [9.889, 10.152, 15.106], [7.437, 3.78, 13.568], [8.573, 6.34, 12.544], [10.022, 7.312, 13.223], [2.806, 2.115, 17.369], [1.161, 5.207, 14.582], [2.154, 9.473, 12.469], [3.577, 1.163, 19.459], [8.487, 10.213, 12.015], [0.26, 7.119, 14.94], [10.077, 1.287, 14.658], [0.368, 0.082, 10.97], [6.915, 2.147, 13.499], [6.333, 0.607, 13.949], [5.077, 6.176, 19.661], [3.559, 4.555, 18.161], [3.712, 3.505, 16.703], [7.184, 4.276, 15.322], [9.994, 4.101, 15.072], [5.822, 0.95, 15.654]]}, "structure_after_r2SCAN": {"cell_angstrom": [10.5, 10.5, 29.0], "elements": "O O O Si O O O Si Si Si O O O O Si O O O O O O O O O O Si Si O O O Si Si O Si O O Si O O O Si Si Si O Si O O Si O O O O O O O O Si O Si O O Si Si O Si O Si Si O Si O O O Hf O O Hf O O Hf O O O Hf O O Hf Hf Hf O O Hf Hf O O O Hf Hf O O O O O O O Hf O Hf Hf Hf O O O O O O O Hf O O Hf O O Hf O Hf O O O Hf Hf O Hf O O O O O O O O Hf Hf O O Al Sc O O O O Sc O Sc Al O O Al O O Al O Sc O", "tags": "10011101101011011000001010011010111000100000101001110010001011000011011122122111111212222111221121222212211112121222111122112111111121211222212111111111111111111111", "positions_angstrom": [[5.93, 10.083, 12.415], [8.244, 7.063, 5.314], [1.873, 1.411, 7.133], [2.512, 4.498, 13.881], [3.299, 5.448, 12.813], [2.429, 6.363, 10.358], [1.326, 9.439, 7.402], [6.274, 4.942, 10.662], [9.994, 2.789, 9.736], [7.905, 9.722, 8.609], [0.967, 2.291, 15.341], [9.821, 8.393, 6.592], [6.895, 4.797, 12.122], [1.995, 3.304, 12.904], [4.308, 3.884, 6.522], [2.69, 1.284, 11.407], [3.319, 3.744, 10.649], [9.495, 9.501, 8.939], [7.973, 9.884, 5.399], [5.726, 4.216, 5.799], [7.394, 2.097, 5.666], [3.8, 10.243, 7.628], [10.174, 1.559, 12.924], [7.485, 3.846, 7.716], [7.329, 5.672, 9.625], [7.238, 3.66, 6.103], [0.405, 1.994, 6.883], [7.446, 6.66, 14.014], [5.823, 3.479, 10.103], [1.698, 5.361, 7.869], [3.096, 8.553, 13.318], [2.68, 9.256, 8.25], [0.894, 2.971, 10.482], [1.948, 10.382, 11.13], [9.0, 1.854, 10.586], [7.784, 0.582, 7.729], [1.443, 4.853, 6.339], [3.001, 4.612, 5.828], [0.423, 0.852, 17.489], [8.394, 4.509, 5.324], [8.338, 4.94, 8.574], [3.43, 1.327, 7.523], [1.965, 6.646, 8.808], [0.536, 7.417, 8.865], [7.144, 9.511, 11.481], [4.382, 4.26, 8.126], [9.408, 4.28, 9.576], [0.031, 8.687, 7.995], [7.431, 8.528, 7.571], [2.516, 9.635, 9.818], [2.231, 7.776, 14.449], [7.168, 7.932, 11.87], [0.649, 3.451, 6.246], [0.347, 5.81, 5.535], [6.962, 9.754, 9.894], [4.195, 2.248, 6.435], [9.213, 5.822, 5.85], [9.158, 5.789, 7.477], [1.615, 1.385, 16.538], [9.852, 1.128, 6.002], [3.487, 4.014, 15.048], [2.199, 2.818, 11.397], [8.248, 0.815, 6.175], [3.086, 7.684, 8.19], [8.273, 8.459, 6.156], [10.147, 2.132, 8.278], [3.621, 6.261, 11.468], [4.345, 3.335, 9.464], [3.798, 1.894, 8.995], [9.63, 0.793, 11.654], [4.019, 7.697, 12.247], [4.982, 5.911, 10.697], [9.351, 1.037, 21.332], [5.427, 9.874, 22.033], [5.517, 3.419, 16.946], [4.153, 2.731, 23.231], [5.626, 6.194, 21.72], [7.815, 0.37, 17.149], [7.4, 6.939, 20.685], [2.267, 4.255, 19.502], [9.515, 9.098, 18.842], [9.119, 4.428, 13.254], [0.528, 3.942, 18.512], [3.047, 7.756, 22.977], [2.204, 2.379, 20.062], [1.259, 4.407, 21.538], [5.52, 2.661, 21.69], [7.981, 0.994, 22.869], [0.589, 6.403, 21.52], [8.269, 8.113, 16.728], [4.228, 9.129, 14.335], [6.399, 9.456, 16.58], [2.807, 4.41, 22.84], [3.608, 9.711, 23.426], [9.232, 3.944, 20.897], [9.827, 6.349, 18.849], [0.188, 2.605, 21.797], [2.912, 8.829, 16.183], [6.226, 8.142, 22.522], [7.075, 5.982, 23.218], [4.013, 4.314, 21.195], [6.541, 4.38, 21.314], [4.48, 9.524, 17.237], [8.941, 9.515, 22.831], [1.352, 8.352, 22.068], [7.516, 6.197, 15.982], [7.757, 3.173, 18.21], [6.052, 8.082, 13.714], [9.2, 4.415, 18.894], [8.202, 7.616, 22.392], [5.169, 2.567, 19.571], [9.349, 2.664, 23.35], [7.048, 9.531, 14.559], [1.676, 2.74, 23.403], [1.777, 6.165, 23.282], [1.331, 0.748, 21.862], [0.758, 8.353, 16.708], [0.94, 7.872, 18.708], [2.272, 0.087, 15.824], [6.415, 8.404, 18.431], [10.438, 9.844, 21.269], [4.08, 7.784, 21.319], [9.71, 7.873, 20.938], [8.184, 7.583, 18.93], [6.364, 0.051, 23.608], [5.738, 4.331, 18.754], [4.763, 9.853, 19.88], [2.876, 7.718, 17.937], [5.836, 7.491, 15.729], [4.527, 8.094, 19.092], [7.205, 2.324, 16.39], [7.425, 5.664, 18.052], [8.113, 4.308, 22.716], [9.518, 5.784, 15.872], [6.644, 0.933, 21.304], [1.74, 6.3, 19.865], [8.962, 2.328, 15.383], [6.874, 2.746, 23.199], [9.505, 6.04, 22.728], [4.03, 0.935, 21.355], [4.232, 6.022, 23.24], [9.604, 9.915, 16.938], [2.906, 1.13, 23.001], [1.357, 9.454, 19.728], [9.957, 10.117, 15.026], [7.478, 3.752, 13.483], [8.622, 6.322, 12.454], [10.089, 7.264, 13.129], [2.878, 2.106, 17.301], [1.221, 5.22, 14.538], [2.168, 9.502, 12.457], [3.694, 1.135, 19.387], [8.517, 10.187, 11.97], [0.293, 7.129, 14.873], [10.15, 1.256, 14.598], [0.382, 0.08, 10.905], [6.954, 2.122, 13.386], [6.366, 0.602, 13.89], [5.18, 6.157, 19.582], [3.667, 4.54, 18.093], [3.802, 3.484, 16.645], [7.248, 4.249, 15.228], [10.049, 4.087, 14.951], [5.883, 0.951, 15.59]]}, "run_times": ["melt and quench of 2 cells with the learned potential PET-MAD, 64 runs (164 atoms): 2,060 to 5,225 s each on 4 vCPUs (AMD EPYC, Intel Xeon).", "r²SCAN relaxation, 128 runs (164 atoms): 98 to 963 s each on 16 vCPUs (AMD EPYC, Intel Xeon).", "HSE06 single point, 4 runs (164 atoms): 377 to 1,376 s each on 16 vCPUs (AMD EPYC, Intel Xeon)."]}